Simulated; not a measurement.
{"material": "amorphous As₃₄In₉Se₅₇", "family": "infrared chalcogenide glasses", "design": {"base": "Se", "second": "As", "second_percent": 34, "third": "In", "third_percent": 9, "fourth": null, "fourth_percent": 0}, "nominal_atomic_percent": {"As": 34.0, "In": 9.0, "Se": 57.0}, "method": "One cell of this glass, which learned potentials quenched from the melt and DFT then relaxed. One cell's values scatter about the glass's. The melts were cooled under a load, which was chosen to bring six trial glasses near their measured densities. So fast a quench leaves more disorder than a real glass has, and the composition may really crystallise or unmix. VASP then calculated the cells in r²SCAN+rVV10 at one k-point, without spin. A cell counts as relaxed if no force is over 0.15 eV/Å. A learned potential proposes how the ions follow a strain or a field, and directions in which it slides are pinned. That can leave one cell's modulus a fifth too high. The moduli are Voigt's averages, an upper bound. Neighbours are counted within 0.4 Å of the sum of their covalent radii but not across four-membered rings, and their means are over the atoms. The mean bond length averages each kind of bond's median. The formation energy is from the elements' crystals and molecules, whose runs had their own cutoff and k-meshes, with no correction. The electrons' responses are plain r²SCAN's. The spectrum is of independent electrons on a finer mesh, with the empty bands raised by HSE06's shift. Tauc's line is fitted where α is 100,000 to 400,000 per cm. The index is at 1550 nm, from that spectrum alone. The index leaves out the defects' absorption, below the Tauc gap or under 0.25 eV in r²SCAN. A nearly gapless cell's index can be a fifth from the others'.", "check_against_measurements": {"summary": "Against measurements on chalcogenide films and glasses, this method's mean error, and its root-mean-square error in a change, were: density 3% low and 4% (32 cases, and 1 with no value); Young's modulus 14% low and 20% (32 cases); index 7% high and 11% (18 cases); dielectric constant κ 4% high and 24% (8 cases, and 2 with no value); Tauc gap 22% low and 29% (27 cases). Over amorphous materials of all sorts, they were 1% high and 2% for 50 bond lengths, and 1% high and 13% for 53 coordination numbers. Between like materials the Tauc gap did no better than predicting no change. There were too few cases to judge dielectric constant κ. No formation energy or thermal conductivity was compared.", "properties": {"density": {"bar": "met", "least_change_taken_as_resolved": "10%"}, "Young's modulus": {"bar": "missed, with an error in a change of 20%, against a bar of 13% and 44% for predicting no change", "least_change_taken_as_resolved": "22%"}, "refractive index": {"bar": "missed, with an error in a change of 11%, against a bar of 3.5% and 22% for predicting no change", "least_change_taken_as_resolved": "13%"}, "mean bond length": {"bar": "missed, with an error in a change of 2.7% among films, against a bar of 2% and 22% for predicting no change", "least_change_taken_as_resolved": "4%"}, "mean coordination number": {"bar": "missed, with an error in a change of 13% (15% among films), against a bar of 10% and 69% for predicting no change", "least_change_taken_as_resolved": "17%"}}, "failed": {"Tauc gap, between like materials": "an error in a change of 29%, against a bar of 9% and 24% for predicting no change"}}, "atoms_in_the_cell": {"As": 35, "In": 9, "Se": 58}, "density_g_per_cm3": 4.72, "youngs_modulus_gpa": 19.426, "mean_coordination": 2.608, "mean_bond_length_angstrom": 2.492, "formation_energy_ev_per_atom": -0.138, "refractive_index": 2.88, "tauc_gap_ev": 1.626, "bulk_modulus_gpa": 16.736, "shear_modulus_gpa": 7.434, "hse06_gap_between_levels_at_gamma_ev": 0.287, "failures": ["It gave no response to a field. Its gap in r²SCAN is under 0.25 eV, which is too narrow for a finite field."], "structure_from_the_learned_potential": {"cubic_cell_side_angstrom": 14.241, "positions_angstrom": {"As": [[10.044, 5.27, 6.225], [7.322, 7.503, 6.834], [0.725, 7.253, 0.752], [5.488, 5.468, 3.035], [9.274, 12.58, 3.111], [5.001, 12.369, 13.67], [7.401, 1.29, 4.778], [13.767, 5.939, 7.479], [10.203, 9.377, 13.139], [1.032, 1.174, 3.069], [5.169, 5.314, 11.179], [11.615, 6.048, 13.046], [4.183, 2.777, 5.264], [6.195, 1.281, 13.087], [1.018, 2.068, 9.903], [14.211, 13.167, 11.231], [6.834, 11.962, 2.945], [11.854, 2.029, 9.002], [0.645, 10.574, 13.378], [11.912, 13.835, 8.291], [6.702, 12.755, 7.077], [10.231, 11.598, 5.187], [12.567, 12.529, 4.616], [4.653, 1.834, 11.225], [10.292, 14.16, 11.388], [8.576, 1.71, 10.979], [6.611, 13.32, 11.974], [5.329, 9.578, 8.773], [1.998, 4.747, 3.058], [9.23, 10.293, 7.833], [2.63, 3.421, 7.098], [0.761, 4.554, 12.609], [0.619, 2.093, 6.335], [7.492, 8.378, 1.639], [12.978, 9.247, 8.905]], "In": [[12.102, 12.17, 0.75], [7.555, 4.766, 13.88], [6.568, 8.588, 12.176], [12.742, 8.7, 4.782], [9.894, 2.084, 0.249], [4.22, 10.755, 5.292], [1.757, 8.889, 6.799], [10.05, 3.824, 3.091], [1.878, 10.21, 2.647]], "Se": [[6.795, 10.689, 5.799], [12.121, 1.489, 11.306], [13.733, 10.259, 6.762], [11.816, 11.036, 12.537], [9.467, 3.529, 12.319], [9.837, 6.198, 4.039], [3.15, 12.281, 3.525], [5.046, 4.341, 13.4], [2.725, 9.897, 0.175], [1.794, 6.703, 12.883], [13.914, 6.418, 5.133], [8.41, 10.36, 11.897], [0.379, 12.714, 0.198], [12.213, 13.979, 2.787], [2.061, 4.163, 10.604], [3.524, 6.084, 1.755], [2.777, 2.646, 2.153], [11.095, 10.661, 9.358], [5.989, 1.985, 6.63], [0.061, 5.152, 1.671], [3.334, 10.814, 7.838], [9.429, 2.298, 8.859], [1.518, 11.319, 11.229], [5.218, 13.99, 10.134], [5.939, 3.391, 9.906], [8.942, 6.64, 0.81], [11.884, 3.08, 1.446], [2.958, 8.54, 4.523], [12.689, 7.761, 0.175], [13.989, 2.882, 4.205], [10.01, 10.866, 1.659], [10.648, 7.613, 11.506], [0.007, 13.407, 8.773], [11.855, 7.294, 8.133], [4.373, 9.243, 10.911], [10.236, 9.229, 4.761], [1.539, 0.734, 11.796], [4.491, 5.19, 5.203], [7.729, 5.163, 7.027], [10.275, 2.977, 5.612], [4.354, 0.36, 0.091], [13.104, 5.264, 11.31], [1.769, 0.291, 5.222], [6.361, 7.608, 3.657], [13.559, 9.98, 2.654], [1.41, 7.018, 8.498], [9.988, 13.886, 13.72], [12.121, 0.26, 5.997], [7.378, 6.25, 11.326], [5.808, 14.018, 3.719], [2.869, 1.454, 8.449], [5.56, 8.263, 0.305], [7.108, 12.086, 0.528], [7.973, 12.021, 9.005], [7.908, 2.92, 1.737], [5.079, 7.371, 7.774], [8.393, 8.29, 8.879], [8.572, 14.02, 6.227]]}}, "structure_relaxed_by_dft": {"cubic_cell_side_angstrom": 14.256, "positions_angstrom": {"As": [[10.201, 5.252, 6.295], [7.398, 7.488, 6.871], [0.839, 7.379, 0.65], [5.598, 5.567, 3.028], [9.205, 12.55, 2.953], [4.729, 12.205, 13.848], [7.437, 1.317, 4.794], [13.794, 6.017, 7.548], [10.264, 9.376, 13.136], [1.024, 1.217, 3.027], [5.183, 5.191, 11.178], [11.71, 6.041, 13.076], [4.21, 2.854, 5.228], [6.083, 0.836, 13.112], [0.923, 2.163, 9.84], [14.142, 13.258, 11.226], [6.769, 11.892, 3.015], [11.701, 1.961, 9.036], [0.798, 10.787, 13.401], [11.839, 13.804, 8.271], [6.774, 12.828, 7.087], [10.125, 11.613, 5.104], [12.486, 12.517, 4.593], [4.545, 1.773, 11.391], [10.24, 14.024, 11.447], [8.47, 1.535, 11.115], [6.149, 12.919, 11.801], [5.365, 9.679, 8.733], [2.071, 4.771, 3.097], [9.459, 10.429, 7.844], [2.67, 3.585, 7.035], [0.79, 4.587, 12.57], [0.629, 2.285, 6.29], [7.56, 8.353, 1.536], [13.123, 9.295, 8.917]], "In": [[12.051, 12.209, 0.732], [7.551, 4.629, 13.93], [6.641, 8.525, 12.083], [12.718, 8.736, 4.816], [9.972, 2.005, 0.294], [4.231, 10.869, 5.306], [1.749, 8.883, 6.731], [10.122, 3.752, 3.146], [1.838, 10.314, 2.752]], "Se": [[6.824, 10.75, 5.802], [12.049, 1.361, 11.333], [13.766, 10.353, 6.751], [11.99, 10.917, 12.522], [9.424, 3.398, 12.362], [9.903, 6.137, 4.098], [3.141, 12.388, 3.517], [5.044, 4.131, 13.38], [2.929, 10.201, 0.168], [1.905, 6.705, 12.853], [14.035, 6.51, 5.212], [8.487, 10.383, 11.931], [0.336, 12.842, 0.291], [12.105, 14.01, 2.794], [2.059, 4.202, 10.571], [3.587, 6.099, 1.772], [2.695, 2.686, 1.999], [11.213, 10.656, 9.499], [5.945, 1.926, 6.614], [0.138, 5.405, 1.777], [3.32, 10.83, 7.833], [9.252, 2.156, 8.973], [1.636, 11.532, 11.272], [4.838, 13.914, 10.114], [5.889, 3.217, 9.943], [8.953, 6.536, 0.814], [11.953, 3.143, 1.401], [3.043, 8.607, 4.477], [12.797, 7.856, 0.045], [13.999, 2.954, 4.116], [10.071, 10.699, 1.723], [10.583, 7.569, 11.569], [14.196, 13.477, 8.814], [11.878, 7.436, 8.083], [4.454, 9.372, 10.908], [10.17, 9.205, 4.765], [1.373, 0.862, 11.789], [4.691, 5.256, 5.222], [7.892, 5.183, 7.175], [10.424, 2.957, 5.7], [4.121, 0.161, 0.227], [13.152, 5.333, 11.263], [1.816, 0.476, 5.235], [6.441, 7.74, 3.611], [13.554, 9.956, 2.608], [1.371, 7.181, 8.605], [9.911, 13.768, 13.806], [12.227, 0.242, 6.015], [7.408, 6.148, 11.287], [5.852, 13.999, 3.777], [2.777, 1.545, 8.355], [5.605, 8.2, 0.207], [6.877, 11.844, 0.531], [8.114, 12.105, 8.974], [7.956, 2.822, 1.786], [5.144, 7.432, 7.794], [8.453, 8.474, 8.848], [8.644, 14.085, 6.233]]}}, "run_times": ["melt and quench on a learned NEP in LAMMPS, and an anneal on PET-MAD-S 1.6, 6 runs (98 to 102 atoms): 1,090 to 1,362 s each on 4 vCPUs (AMD EPYC).", "r²SCAN+rVV10 relaxation in VASP, 6 runs (98 to 102 atoms): 430 to 2,048 s each on 16 vCPUs (AMD EPYC, Intel Xeon).", "r²SCAN response to a field in VASP, 3 runs (98 to 102 atoms): 1,438 to 2,798 s each on 16 vCPUs (AMD EPYC, Intel Xeon).", "r²SCAN+rVV10 force constants in VASP, 3 runs (98 to 102 atoms): 467 to 690 s each on 16 vCPUs (AMD EPYC, Intel Xeon).", "r²SCAN+rVV10 elastic constants in VASP, 6 runs (98 to 102 atoms): 616 to 1,414 s each on 16 vCPUs (AMD EPYC, Intel Xeon).", "HSE06 levels in VASP, 4 runs (98 to 102 atoms): 155 to 386 s each on 16 vCPUs (AMD EPYC, Intel Xeon).", "r²SCAN optical spectrum in VASP, 4 runs (98 to 102 atoms): 384 to 873 s each on 16 vCPUs (AMD EPYC, Intel Xeon).", "r²SCAN response to a field in VASP, with no result: 88 s on 16 vCPUs (AMD EPYC)."]}